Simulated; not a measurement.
{"material": "ZnS₀.₈₇₅Se₀.₁₂₅/Al₀.₇₅Ga₀.₂₅P on AlP(110)", "family": "junctions between semiconductors of different families", "design": {"substrate": "AlP", "face": "110", "first": "ZnS0.875Se0.125", "second": "Al0.75Ga0.25P"}, "junction": "ZnS₀.₈₇₅Se₀.₁₂₅/Al₀.₇₅Ga₀.₂₅P on AlP(110)", "substrate": "AlP", "face": "110", "method": "VASP. Each layer is strained to the substrate's lattice and relaxed in r²SCAN+rVV10. Its band edges are HSE06's, plus the shift that spin–orbit coupling gives the valence edge in r²SCAN. A superlattice of the two, relaxed in r²SCAN, lines them up. An alloy's conduction edge is the centre of its lowest unfolded valley. Its valence edge comes from the centre of its cell's three top levels, split again by the standard three-band formula, with its parents' calculated splitting under this strain and the cell's own strength of spin–orbit coupling.", "check_against_measurements": {"summary": "Against 14 measured junctions between families, the barrier for holes missed by 0.38 eV on average and by up to 0.75. Ten have germanium or its tin alloy as one side, six of them from one laboratory, and all ten steps came out too large in size. Only two join a III–V to a II–VI, and both came out about 0.2 eV too small. The other two, with silicon and copper chloride, came out 0.6 eV too small, and silicon-rich layers were left out of these rules after that was seen. Ten were measured on (001), where the offset depends on the interface's make-up, and all were calculated on (110). Barriers for electrons missed by 0.34 on average, their changes were no better than predicting none, and the gaps weren't scored.", "properties": {"barrier for holes": {"bar": "missed, with values 0.38 eV off on average against a bar of 0.34, though its error in a change is 0.17 where predicting no change has 0.49", "least_change_taken_as_resolved": "0.65 eV"}}, "failed": {"barrier for electrons": "an error in a change of 0.34 eV, against a bar of 0.17 and 0.33 for predicting no change"}}, "limits": "The atoms are at rest and the interfaces abrupt. Each layer is taken as coherent and uniform, whether or not it could be grown so. This method's gaps are mostly too small, by up to about 0.3 eV in cubic III–V compounds, 0.5 in cubic II–VI ones and 0.9 in ZnO, so it can close a narrow gap that is really open. Real interfaces between families mix and dope each other, which is left out. Against the centre of the top levels in cells of 256 atoms, in r²SCAN without spin–orbit coupling, an alloy's valence edge was mostly within 0.04 eV, but up to 0.12 too low in alloys of very unlike anions, whose highest, partly localised level lay up to 0.18 above it. The small cell also mixes the valleys, so the conduction edge can lie 0.3 eV above the cell's lowest level, and is then uncertain by about 0.1.", "definition": "A barrier is the step in energy that a carrier meets in passing from the first layer into the second, as the mean of the superlattice's two interfaces. For electrons it is the second layer's conduction edge less the first's, and for holes the first layer's valence edge less the second's.", "barriers_eV": {"HSE06": {"electrons": -0.162, "holes": -0.667}, "HSE06 with spin–orbit coupling": {"electrons": -0.162, "holes": -0.657}}, "alignment_as_calculated": "of type I, with both carriers in the second layer, though its smaller barrier is near enough to zero for the method's error to change the type", "first_layer": {"material": "ZnS0.875Se0.125", "cell": "one special quasirandom structure of 32 atoms", "unstrained_a_by_Vegards_law_A": 5.406, "mean_strain_in_plane_percent": 1.05, "strain_along_growth_axis_percent": -0.82, "mean_tensile_stress_in_plane_GPa": 1.5, "mean_bond_lengths_A": {"Zn–S": 2.341, "Zn–Se": 2.426}, "band_gap_eV": {"HSE06": 3.086, "HSE06 with spin–orbit coupling": 3.059}, "HSE06_valleys_above_conduction_edge_eV": {"Γ": [0.0], "X": [1.07, 1.07, 1.09], "L": [1.15, 1.15, 1.3, 1.3], "Δ": [1.21, 1.22, 1.22]}, "splitting_of_top_two_valence_bands_from_its_parents_under_this_strain_eV": 0.079, "small_cells_own_highest_level_above_the_valence_edge_eV": 0.01, "structure_before_relaxing": {"cell_A": [[7.726, 0.0, 0.0], [0.0, 10.926, 0.0], [0.0, 0.0, 7.597]], "symbols": ["Zn", "S", "Zn", "S", "Zn", "S", "Zn", "S", "Zn", "S", "Zn", "S", "Zn", "S", "Zn", "S", "Zn", "S", "Zn", "S", "Zn", "Se", "Zn", "S", "Zn", "S", "Zn", "S", "Zn", "S", "Zn", "Se"], "positions_A": [[0.0, 0.0, 0.95], [0.0, 1.366, 2.849], [1.931, 2.732, 2.849], [1.931, 4.097, 0.95], [0.0, 0.0, 4.748], [0.0, 1.366, 6.648], [1.931, 2.732, 6.648], [1.931, 4.097, 4.748], [0.0, 5.463, 0.95], [0.0, 6.829, 2.849], [1.931, 8.194, 2.849], [1.931, 9.56, 0.95], [0.0, 5.463, 4.748], [0.0, 6.829, 6.648], [1.931, 8.194, 6.648], [1.931, 9.56, 4.748], [3.863, 0.0, 0.95], [3.863, 1.366, 2.849], [5.794, 2.732, 2.849], [5.794, 4.097, 0.95], [3.863, 0.0, 4.748], [3.863, 1.366, 6.648], [5.794, 2.732, 6.648], [5.794, 4.097, 4.748], [3.863, 5.463, 0.95], [3.863, 6.829, 2.849], [5.794, 8.194, 2.849], [5.794, 9.56, 0.95], [3.863, 5.463, 4.748], [3.863, 6.829, 6.648], [5.794, 8.194, 6.648], [5.794, 9.56, 4.748]]}, "structure_after_relaxing": {"cell_A": [[7.726, 0.0, 0.0], [0.0, 10.926, 0.0], [0.0, 0.0, 7.583]], "symbols": ["Zn", "S", "Zn", "S", "Zn", "S", "Zn", "S", "Zn", "S", "Zn", "S", "Zn", "S", "Zn", "S", "Zn", "S", "Zn", "S", "Zn", "Se", "Zn", "S", "Zn", "S", "Zn", "S", "Zn", "S", "Zn", "Se"], "positions_A": [[0.002, -0.009, 0.951], [0.009, 1.392, 2.831], [1.93, 2.74, 2.838], [1.923, 4.125, 0.961], [0.06, 0.046, 4.737], [0.01, 1.39, 6.647], [1.873, 2.795, 6.64], [1.922, 4.127, 4.727], [0.006, 5.453, 0.954], [0.012, 6.821, 2.835], [1.926, 8.171, 2.84], [1.92, 9.551, 0.956], [-0.001, 5.47, 4.733], [0.011, 6.821, 6.644], [1.932, 8.181, 6.638], [1.918, 9.547, 4.731], [3.862, -0.064, 1.005], [3.854, 1.394, 2.83], [5.796, 2.725, 2.844], [5.803, 4.122, 0.96], [3.8, -0.01, 4.679], [3.855, 1.394, 6.646], [5.855, 2.779, 6.633], [5.804, 4.124, 4.727], [3.858, 5.441, 0.948], [3.851, 6.818, 2.835], [5.799, 8.116, 2.787], [5.806, 9.552, 0.956], [3.864, 5.454, 4.739], [3.851, 6.818, 6.643], [5.793, 8.127, 6.693], [5.806, 9.554, 4.733]]}}, "second_layer": {"material": "Al0.75Ga0.25P", "cell": "one special quasirandom structure of 32 atoms", "unstrained_a_by_Vegards_law_A": 5.456, "mean_strain_in_plane_percent": 0.13, "strain_along_growth_axis_percent": -0.02, "mean_tensile_stress_in_plane_GPa": 0.2, "mean_bond_lengths_A": {"Al–P": 2.364, "Ga–P": 2.364}, "band_gap_eV": {"HSE06": 2.258, "HSE06 with spin–orbit coupling": 2.241}, "HSE06_valleys_above_conduction_edge_eV": {"X": [0.0, 0.0, 0.0], "Δ": [0.13, 0.13, 0.13], "L": [1.02, 1.02, 1.03, 1.04], "Γ": [1.52]}, "splitting_of_top_two_valence_bands_from_its_parents_under_this_strain_eV": 0.01, "small_cells_own_highest_level_above_the_valence_edge_eV": -0.001, "structure_before_relaxing": {"cell_A": [[7.726, 0.0, 0.0], [0.0, 10.926, 0.0], [0.0, 0.0, 7.71]], "symbols": ["Al", "P", "Al", "P", "Al", "P", "Al", "P", "Al", "P", "Al", "P", "Ga", "P", "Ga", "P", "Al", "P", "Al", "P", "Ga", "P", "Al", "P", "Al", "P", "Al", "P", "Ga", "P", "Al", "P"], "positions_A": [[0.0, 0.0, 0.964], [0.0, 1.366, 2.891], [1.931, 2.732, 2.891], [1.931, 4.097, 0.964], [0.0, 0.0, 4.819], [0.0, 1.366, 6.746], [1.931, 2.732, 6.746], [1.931, 4.097, 4.819], [0.0, 5.463, 0.964], [0.0, 6.829, 2.891], [1.931, 8.194, 2.891], [1.931, 9.56, 0.964], [0.0, 5.463, 4.819], [0.0, 6.829, 6.746], [1.931, 8.194, 6.746], [1.931, 9.56, 4.819], [3.863, 0.0, 0.964], [3.863, 1.366, 2.891], [5.794, 2.732, 2.891], [5.794, 4.097, 0.964], [3.863, 0.0, 4.819], [3.863, 1.366, 6.746], [5.794, 2.732, 6.746], [5.794, 4.097, 4.819], [3.863, 5.463, 0.964], [3.863, 6.829, 2.891], [5.794, 8.194, 2.891], [5.794, 9.56, 0.964], [3.863, 5.463, 4.819], [3.863, 6.829, 6.746], [5.794, 8.194, 6.746], [5.794, 9.56, 4.819]]}, "structure_after_relaxing": {"cell_A": [[7.726, 0.0, 0.0], [0.0, 10.926, 0.0], [0.0, 0.0, 7.715]], "symbols": ["Al", "P", "Al", "P", "Al", "P", "Al", "P", "Al", "P", "Al", "P", "Ga", "P", "Ga", "P", "Al", "P", "Al", "P", "Ga", "P", "Al", "P", "Al", "P", "Al", "P", "Ga", "P", "Al", "P"], "positions_A": [[0.0, -0.002, 0.963], [0.001, 1.366, 2.894], [1.932, 2.732, 2.895], [1.933, 4.096, 0.964], [-0.0, 0.0, 4.824], [-0.0, 1.368, 6.749], [1.932, 2.732, 6.749], [1.932, 4.099, 4.822], [0.002, 5.462, 0.965], [0.0, 6.83, 2.894], [1.934, 8.19, 2.896], [1.932, 9.557, 0.964], [0.002, 5.465, 4.823], [-0.0, 6.831, 6.75], [1.934, 8.192, 6.745], [1.93, 9.561, 4.82], [3.863, -0.004, 0.963], [3.862, 1.366, 2.893], [5.794, 2.733, 2.895], [5.793, 4.099, 0.963], [3.861, -0.002, 4.823], [3.863, 1.368, 6.75], [5.794, 2.733, 6.748], [5.794, 4.101, 4.822], [3.861, 5.462, 0.965], [3.863, 6.829, 2.893], [5.793, 8.192, 2.896], [5.794, 9.557, 0.964], [3.861, 5.465, 4.823], [3.864, 6.829, 6.751], [5.793, 8.195, 6.746], [5.795, 9.561, 4.821]]}}, "superlattice_before_relaxing": {"cell_A": [[7.726, 0.0, 0.0], [0.0, 10.926, 0.0], [0.0, 0.0, 30.594]], "symbols": ["Zn", "S", "Zn", "S", "Zn", "S", "Zn", "S", "Zn", "S", "Zn", "S", "Zn", "S", "Zn", "S", "Zn", "S", "Zn", "S", "Zn", "Se", "Zn", "S", "Zn", "S", "Zn", "S", "Zn", "S", "Zn", "Se", "Zn", "S", "Zn", "S", "Zn", "S", "Zn", "S", "Zn", "S", "Zn", "S", "Zn", "S", "Zn", "S", "Zn", "S", "Zn", "S", "Zn", "Se", "Zn", "S", "Zn", "S", "Zn", "S", "Zn", "S", "Zn", "Se", "Al", "P", "Al", "P", "Al", "P", "Al", "P", "Al", "P", "Al", "P", "Ga", "P", "Ga", "P", "Al", "P", "Al", "P", "Ga", "P", "Al", "P", "Al", "P", "Al", "P", "Ga", "P", "Al", "P", "Al", "P", "Al", "P", "Al", "P", "Al", "P", "Al", "P", "Al", "P", "Ga", "P", "Ga", "P", "Al", "P", "Al", "P", "Ga", "P", "Al", "P", "Al", "P", "Al", "P", "Ga", "P", "Al", "P"], "positions_A": [[0.002, 10.917, 0.951], [0.009, 1.392, 2.831], [1.93, 2.74, 2.838], [1.923, 4.125, 0.961], [0.06, 0.046, 4.737], [0.01, 1.39, 6.647], [1.873, 2.795, 6.64], [1.922, 4.127, 4.727], [0.006, 5.453, 0.954], [0.012, 6.821, 2.835], [1.926, 8.171, 2.84], [1.92, 9.551, 0.956], [7.725, 5.47, 4.733], [0.011, 6.821, 6.644], [1.932, 8.181, 6.638], [1.918, 9.547, 4.731], [3.862, 10.862, 1.005], [3.854, 1.394, 2.83], [5.796, 2.725, 2.844], [5.803, 4.122, 0.96], [3.8, 10.916, 4.679], [3.855, 1.394, 6.646], [5.855, 2.779, 6.633], [5.804, 4.124, 4.727], [3.858, 5.441, 0.948], [3.851, 6.818, 2.835], [5.799, 8.116, 2.787], [5.806, 9.552, 0.956], [3.864, 5.454, 4.739], [3.851, 6.818, 6.643], [5.793, 8.127, 6.693], [5.806, 9.554, 4.733], [0.002, 10.917, 8.533], [0.009, 1.392, 10.414], [1.93, 2.74, 10.421], [1.923, 4.125, 8.543], [0.06, 0.046, 12.32], [0.01, 1.39, 14.23], [1.873, 2.795, 14.222], [1.922, 4.127, 12.309], [0.006, 5.453, 8.537], [0.012, 6.821, 10.417], [1.926, 8.171, 10.423], [1.92, 9.551, 8.538], [7.725, 5.47, 12.316], [0.011, 6.821, 14.226], [1.932, 8.181, 14.22], [1.918, 9.547, 12.314], [3.862, 10.862, 8.587], [3.854, 1.394, 10.412], [5.796, 2.725, 10.427], [5.803, 4.122, 8.542], [3.8, 10.916, 12.262], [3.855, 1.394, 14.229], [5.855, 2.779, 14.216], [5.804, 4.124, 12.309], [3.858, 5.441, 8.53], [3.851, 6.818, 10.418], [5.799, 8.116, 10.369], [5.806, 9.552, 8.539], [3.864, 5.454, 12.322], [3.851, 6.818, 14.225], [5.793, 8.127, 14.275], [5.806, 9.554, 12.315], [0.0, 10.924, 16.128], [0.001, 1.366, 18.059], [1.932, 2.732, 18.06], [1.933, 4.096, 16.129], [7.725, 0.0, 19.989], [7.726, 1.368, 21.914], [1.932, 2.732, 21.914], [1.932, 4.099, 19.987], [0.002, 5.462, 16.13], [0.0, 6.83, 18.059], [1.934, 8.19, 18.061], [1.932, 9.557, 16.129], [0.002, 5.465, 19.988], [7.726, 6.831, 21.915], [1.934, 8.192, 21.91], [1.93, 9.561, 19.985], [3.863, 10.922, 16.128], [3.862, 1.366, 18.058], [5.794, 2.733, 18.06], [5.793, 4.099, 16.128], [3.861, 10.924, 19.988], [3.863, 1.368, 21.915], [5.794, 2.733, 21.913], [5.794, 4.101, 19.988], [3.861, 5.462, 16.13], [3.863, 6.829, 18.058], [5.793, 8.192, 18.061], [5.794, 9.557, 16.129], [3.861, 5.465, 19.988], [3.864, 6.829, 21.916], [5.793, 8.195, 21.911], [5.795, 9.561, 19.986], [0.0, 10.924, 23.843], [0.001, 1.366, 25.774], [1.932, 2.732, 25.775], [1.933, 4.096, 23.844], [7.725, 0.0, 27.703], [7.726, 1.368, 29.629], [1.932, 2.732, 29.628], [1.932, 4.099, 27.702], [0.002, 5.462, 23.844], [0.0, 6.83, 25.774], [1.934, 8.19, 25.775], [1.932, 9.557, 23.844], [0.002, 5.465, 27.703], [7.726, 6.831, 29.63], [1.934, 8.192, 29.625], [1.93, 9.561, 27.7], [3.863, 10.922, 23.842], [3.862, 1.366, 25.773], [5.794, 2.733, 25.774], [5.793, 4.099, 23.843], [3.861, 10.924, 27.703], [3.863, 1.368, 29.629], [5.794, 2.733, 29.628], [5.794, 4.101, 27.702], [3.861, 5.462, 23.844], [3.863, 6.829, 25.773], [5.793, 8.192, 25.776], [5.794, 9.557, 23.844], [3.861, 5.465, 27.703], [3.864, 6.829, 29.631], [5.793, 8.195, 29.625], [5.795, 9.561, 27.7]]}, "superlattice_after_relaxing": {"cell_A": [[7.726, 0.0, 0.0], [0.0, 10.926, 0.0], [0.0, 0.0, 30.594]], "symbols": ["Zn", "S", "Zn", "S", "Zn", "S", "Zn", "S", "Zn", "S", "Zn", "S", "Zn", "S", "Zn", "S", "Zn", "S", "Zn", "S", "Zn", "Se", "Zn", "S", "Zn", "S", "Zn", "S", "Zn", "S", "Zn", "Se", "Zn", "S", "Zn", "S", "Zn", "S", "Zn", "S", "Zn", "S", "Zn", "S", "Zn", "S", "Zn", "S", "Zn", "S", "Zn", "S", "Zn", "Se", "Zn", "S", "Zn", "S", "Zn", "S", "Zn", "S", "Zn", "Se", "Al", "P", "Al", "P", "Al", "P", "Al", "P", "Al", "P", "Al", "P", "Ga", "P", "Ga", "P", "Al", "P", "Al", "P", "Ga", "P", "Al", "P", "Al", "P", "Al", "P", "Ga", "P", "Al", "P", "Al", "P", "Al", "P", "Al", "P", "Al", "P", "Al", "P", "Al", "P", "Ga", "P", "Ga", "P", "Al", "P", "Al", "P", "Ga", "P", "Al", "P", "Al", "P", "Al", "P", "Ga", "P", "Al", "P"], "positions_A": [[0.012, 10.917, 0.892], [0.009, 1.309, 2.847], [1.93, 2.647, 2.84], [1.933, 4.044, 0.939], [0.059, -0.041, 4.74], [0.007, 1.305, 6.646], [1.873, 2.704, 6.628], [1.923, 4.044, 4.716], [0.005, 5.444, 0.871], [0.014, 6.729, 2.826], [1.928, 8.087, 2.823], [1.932, 9.51, 0.953], [7.726, 5.387, 4.728], [0.011, 6.738, 6.638], [1.932, 8.099, 6.625], [1.917, 9.462, 4.717], [3.853, 10.915, 0.873], [3.854, 1.311, 2.819], [5.795, 2.631, 2.853], [5.793, 4.044, 0.952], [3.801, 10.828, 4.663], [3.856, 1.305, 6.633], [5.853, 2.694, 6.619], [5.803, 4.045, 4.717], [3.857, 5.448, 0.88], [3.848, 6.73, 2.841], [5.797, 8.021, 2.758], [5.794, 9.51, 0.93], [3.862, 5.372, 4.74], [3.851, 6.737, 6.641], [5.793, 8.046, 6.67], [5.807, 9.465, 4.702], [0.001, 10.832, 8.529], [0.008, 1.307, 10.412], [1.93, 2.651, 10.402], [1.922, 4.04, 8.528], [0.058, -0.051, 12.309], [0.01, 1.332, 14.221], [1.871, 2.809, 14.286], [1.922, 4.038, 12.29], [0.004, 5.37, 8.53], [0.011, 6.735, 10.415], [1.926, 8.083, 10.402], [1.92, 9.468, 8.523], [7.726, 5.375, 12.308], [0.01, 6.764, 14.228], [1.933, 8.194, 14.278], [1.918, 9.458, 12.29], [3.862, 10.779, 8.578], [3.855, 1.308, 10.408], [5.797, 2.64, 10.407], [5.802, 4.038, 8.526], [3.802, 10.82, 12.252], [3.855, 1.35, 14.209], [5.858, 2.794, 14.271], [5.804, 4.038, 12.285], [3.857, 5.356, 8.525], [3.851, 6.733, 10.415], [5.799, 8.031, 10.351], [5.806, 9.468, 8.521], [3.863, 5.359, 12.312], [3.852, 6.762, 14.22], [5.793, 8.14, 14.353], [5.806, 9.459, 12.303], [0.002, 10.959, 16.148], [0.0, 1.446, 18.045], [1.93, 2.815, 18.069], [1.924, 4.177, 16.152], [7.726, 0.083, 19.987], [7.726, 1.449, 21.916], [1.932, 2.813, 21.932], [1.933, 4.173, 20.003], [0.002, 5.512, 16.176], [-0.001, 6.916, 18.071], [1.93, 8.274, 18.077], [1.922, 9.601, 16.133], [0.002, 5.538, 19.994], [7.725, 6.908, 21.92], [1.933, 8.272, 21.924], [1.931, 9.642, 20.002], [3.862, 10.915, 16.213], [3.863, 1.448, 18.068], [5.796, 2.819, 18.063], [5.803, 4.175, 16.137], [3.861, 11.008, 20.002], [3.863, 1.45, 21.928], [5.794, 2.813, 21.929], [5.794, 4.174, 20.0], [3.861, 5.497, 16.158], [3.865, 6.914, 18.051], [5.797, 8.279, 18.093], [5.805, 9.604, 16.156], [3.862, 5.543, 19.985], [3.864, 6.907, 21.917], [5.793, 8.274, 21.93], [5.795, 9.646, 20.014], [0.0, 11.004, 23.845], [0.002, 1.444, 25.777], [1.931, 2.812, 25.792], [1.932, 4.177, 23.862], [7.724, 0.088, 27.713], [7.725, 1.422, 29.648], [1.931, 2.756, 29.614], [1.932, 4.177, 27.726], [0.002, 5.541, 23.848], [0.0, 6.909, 25.774], [1.933, 8.27, 25.787], [1.931, 9.638, 23.858], [-0.0, 5.545, 27.702], [7.717, 6.879, 29.638], [1.934, 8.193, 29.573], [1.93, 9.644, 27.717], [3.863, 11.001, 23.849], [3.862, 1.446, 25.774], [5.795, 2.81, 25.792], [5.794, 4.178, 23.86], [3.864, 11.013, 27.706], [3.864, 1.422, 29.638], [5.795, 2.759, 29.622], [5.795, 4.174, 27.729], [3.861, 5.541, 23.846], [3.863, 6.908, 25.773], [5.794, 8.271, 25.79], [5.795, 9.637, 23.861], [3.864, 5.545, 27.704], [3.873, 6.877, 29.642], [5.794, 8.233, 29.603], [5.795, 9.643, 27.717]]}, "run_times": ["r²SCAN+rVV10 relaxation of a strained layer in VASP, 2 runs (32 atoms): 609 to 2,625 s each on 16 vCPUs (AMD EPYC, Intel Xeon).", "r²SCAN and HSE06 levels of a strained layer in VASP, 2 runs (32 atoms): 590 to 1,650 s each on 16 vCPUs (AMD EPYC, Intel Xeon).", "r²SCAN levels of a strained layer, without and with spin–orbit coupling, in VASP, 2 runs (32 atoms): 343 to 829 s each on 16 vCPUs (AMD EPYC).", "r²SCAN relaxation of the superlattice in VASP (128 atoms): 3,210 s on 60 vCPUs (AMD EPYC)."]}